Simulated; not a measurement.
{"formula": "MnCo3", "space_group": "P4/mmm", "property": "optical response and colour of a metal", "method": {"name": "r²SCAN", "program": "dft", "known_error": "In our tests on 21 metals, its reflectance near 633 nm missed the measured one by 4 percentage points in the median, but by 19 to 28 in copper, TiN and AuAl₂, and in an earlier test by 38 in VN."}, "notes": ["The spectrum is that of independent particles, without local fields or spin–orbit coupling. The free electrons' damping isn't calculated, but taken as 0.1 eV. The transitions between bands are smeared by 0.1 eV, and their lifetimes, which would smooth peaks and dips, are left out.", "A reflectance is a flat surface's at normal incidence, and the colour is that of its mirror reflection in daylight. They and ε are means over polarisations. The film is free-standing and has that mean ε, and the sunlight is AM1.5G. The sphere is far smaller than the wavelength, and a value for a range is a mean over photon energy. The dip is the lowest clear local minimum from 390 to 750 nm, and its place is only rough.", "These are the figures of the magnetic order that is given, and can change much with that order. The plasma energy and colour can be far off if the moments are false.", "The lowest plasmon is taken as the first energy at which ε₁ rises through zero with an ε₂ under 2, or under 5 if that zero is sharp. The strongest peak of energy loss can lie far higher. Over 8 eV ε₁ often grazes zero, so the plasmon can be many eV wide, and another zero could have counted. Its energy hasn't been tested against measurement.", "The remaining notes are on the crystal's structure and ground state.", "r²SCAN puts the magnetic metals Cr, Fe and Co too low in energy beside many of their compounds, so one that has been made can seem unstable, most of all where that element is among its competing phases.", "r²SCAN can give a metal moments that are too large, or that the real one lacks, and can choose the wrong order."], "values": {"unscreened_plasma_energy_of_free_electrons_eV": 5.82, "least_unscreened_plasma_energy_over_polarisations_eV": 5.73, "polarisation_of_plasmon_and_onset": "none, as they are those of the mean ε", "lowest_plasmon_eV": 15.69, "interband_onset_eV": null, "reflectance_percent": {"450 nm": 54, "550 nm": 59, "633 nm": 56, "650 nm": 57}, "permittivity_at_633_nm": {"ε1": -1.7, "ε2": 22}, "dip_in_reflectance": {"wavelength_nm": 430, "reflectance_percent": 53}, "interband_ε2": {"0.5 eV": 34, "0.75 eV": 26, "1 eV": 30, "1.25 eV": 30, "1.5 eV": 27, "2 eV": 22, "3 eV": 16, "5 eV": 6.1}, "plasmonic_quality_−ε1/ε2_at_633_nm": 0.08, "colour_CIELAB": {"L*": 81, "a*": -3, "b*": 3, "C*": 4}, "sunlight_absorbed_by_an_opaque_piece_percent": 37, "daylight_through_a_10_nm_film_percent": 20, "width_of_hyperbolic_range_eV": 0.0, "absorption_of_a_small_sphere_in_water_um2_per_um3": {"400 to 700 nm": 14, "700 to 1350 nm": 4.9}, "mean_interband_ε2_from_800_to_2500_nm": 29}, "structure": {"cell": {"a": 2.833, "c": 5.775}, "sites": [["Mn", "1a", 0, 0, 0], ["Co", "1b", 0, 0, 0.5], ["Co", "2h", 0.5, 0.5, 0.2647]], "relaxed_in": "r²SCAN", "starting_structure": "a calculated one from the Alexandria database"}, "ground_state": {"method": "r²SCAN", "program": "dft", "energy_above_hull_meV_per_atom": 3, "magnetic_order": "ferromagnetic"}, "notes_on_the_results": {"notes": ["The free electrons' plasma energy is 5.82 eV (5.7 across c and 6.0 along c). The mean ε₁ first rises through zero at 8.87 eV, but with an ε₂ of 2.5 that is too damped to count as a plasmon. With such a loss a zero counts only if its width is under a fifth of its energy, and this one's width is 4.44 eV. The lowest zero that is sharp, or has little loss, is the plasmon at 15.69 eV.", "The mean ε₂ of the transitions between bands is already over 1 at 0.3 eV, the lowest energy that is looked at, so no onset is given. A clear window, in which it stays under 1 just above the plasmon, is looked for only where the plasmon lies under 5 eV.", "At 633 nm, depending on the polarisation, it reflects 58% across c and 53% along c, a contrast of 5 points.", "The absorption of a small sphere of it in water has no strong, clear peak between 0.5 and 5 eV, but rises to 87 μm² per μm³ by 5 eV. The sphere's plasmon needs ε₁ near −3.5 and a small ε₂.", "From 2.55 eV to 2.82 eV, ε₁ is negative for one polarisation and positive for another, and that is the widest of several such stretches. But to count as hyperbolic it has to be larger in size than ε₂ in both, and no such range is 0.05 eV wide. Within that stretch it comes nearest at 2.64 eV, where ε is −5.3 + 15i across c and 1.1 + 17i along c."]}, "run_times": {"this_property": ["r²SCAN single point with independent-particle optics (4 atoms, 4,536 k-points, 2,268-point k-mesh for the optics, 76 bands, k·p interpolation between the k-points, spin-polarised): 2.0 min on 4 vCPUs (AMD EPYC)."]}}